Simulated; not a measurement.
{"formula": "NbNiCuZn", "space_group": "P4mm", "property": "plasma frequency and Fermi velocity", "method": {"name": "r²SCAN", "program": "The DFT code and BoltzTraP2 26.3.1", "known_error": "In our tests on 28 metals, its plasma frequencies missed the measured ones by 13% in the median and were mostly too high, most of all in the magnets Fe and FeSn, at 1.7 and 2.6 times the measured."}, "notes": ["BoltzTraP2 interpolated the bands from 2142 irreducible k-points. The sums over the Fermi surface are at 300 K, without spin–orbit coupling. The plasma frequency is Drude's, unscreened. All electrons are taken to have one mean free path λ, which isn't calculated. Correlations that make electrons heavier are left out."], "values": {"plasma_frequency_eV": 5.89, "rms_fermi_velocity_1e5_m_per_s": 5.29, "resistivity_times_mean_free_path_1e-16_ohm_m2": 8.01, "lowest_plasma_frequency_eV": 4.69, "highest_plasma_frequency_eV": 6.41, "resistivity_times_mean_free_path_along_best_axis_1e-16_ohm_m2": 6.94, "resistivity_times_mean_free_path_along_worst_axis_1e-16_ohm_m2": 11.6}, "structure": {"cell": {"a": 2.748, "c": 7.006}, "sites": [["Nb", "1a", 0, 0, 0], ["Ni", "1b", 0.5, 0.5, 0.2616], ["Cu", "1b", 0.5, 0.5, 0.7158], ["Zn", "1a", 0, 0, 0.482]], "relaxed_in": "r²SCAN", "starting_structure": "a calculated one from the Alexandria database"}, "ground_state": {"method": "r²SCAN", "program": "dft", "energy_above_hull_meV_per_atom": 67, "magnetic_order": "none"}, "notes_on_the_results": {"notes": ["The plasma frequency is 6.41 eV in the ab plane and 4.69 along c, with a root mean square of 5.89. On their own k-mesh, these sums have 0.63 states per eV and atom at the Fermi level.", "The resistivity times λ is 6.94 × 10⁻¹⁶ Ω m² in the ab plane and 11.6 along c, with a harmonic mean of 8.01."]}, "run_times": {"this_property": ["r²SCAN single point with band energies, 6 runs (4 atoms, 784 k-points): from 18 s (bands at 140 k-points) to 34 s (bands at 845 k-points) on 4 vCPUs (Intel Xeon), summing to 2.6 min.", "r²SCAN single point with band energies (4 atoms, 784 k-points, bands at 2,142 k-points): 13 s on 16 vCPUs (AMD EPYC).", "BoltzTraP2, band interpolation and Boltzmann transport, 4 runs (4 atoms, 5 bands): from 12 s (140 irreducible k-points) to 44 s (2,142 irreducible k-points) on 4 vCPUs (AMD EPYC), summing to 81 s.", "Together these used 19 vCPU-minutes."]}}